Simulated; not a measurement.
{"formula": "Ag2AuZn", "space_group": "P4/mmm", "property": "orbital make-up of the electronic states", "method": {"name": "r²SCAN, with Löwdin's projections of the states", "program": "our DFT code", "known_error": "In our tests on 61 crystals, our DFT code and VASP agreed within 0.05 eV on a centre and 1 point on a share nine times in ten, but another choice of orbitals often changes a share by 10 to 60% of itself, and typically moves a centre by 0.1 eV, or by 0.3 for an early metal's d and 0.7 for a metal's p."}, "notes": ["Our DFT code projects the states on free atoms' orbitals, made orthogonal by Löwdin's method, and our own script averages over energy, so counts and shares are approximate.", "A shell's centre is the mean energy of the middle 80% of its filled states, over all its element's atoms, and its marks are the means around their 10% and 90% points. Its count includes its share of the bonds, so a formally empty shell has one too.", "In our tests against measurement (in arXiv:1505.05245 and arXiv:2007.11150), r²SCAN put the d states of Zn and Cd 1.6 to 3.2 eV too high.", "Energies are from the Fermi level, and states are counted down to −12 eV, or −17 for Zn 3d. A shell may have gaps between its marks, so its centre is a mean and needn't be a level. Weight in a distant band can pull a mark far out, and the centre too.", "Densities of states are of both spins, and are converged to about 5%, except beside narrow peaks and in dips. Those at the Fermi level are averaged over about 0.1 eV, so beside a steep edge they take in its tail.", "These states are calculated without spin–orbit coupling, which would split Au 5d."], "caution": "Some of these results are doubtful; see the notes after them.", "values": {"filled_shells": {"Ag 4d": {"electrons_per_atom": 9.9, "centre_eV": -5.05, "lower_mark_eV": -6.5, "upper_mark_eV": -3.5}, "Au 5d": {"electrons_per_atom": 9.8, "centre_eV": -4.76, "lower_mark_eV": -6.5, "upper_mark_eV": -3.3}, "Zn 3d": {"electrons_per_atom": 10.0, "centre_eV": -7.76, "lower_mark_eV": -7.9, "upper_mark_eV": -7.0}}, "states_at_the_fermi_level_per_eV_per_atom": 0.28, "mean_states_per_eV_per_atom_in_ranges_from_the_fermi_level": {"−1.5 to 0 eV": 0.24, "−0.3 to 0 eV": 0.28, "0 to 0.3 eV": 0.27, "0 to 1.5 eV": 0.26}, "shares_at_the_fermi_level_percent": {"Ag 4d": 9, "Au 5d": 7, "the rest": 84}, "states_at_the_fermi_level_per_eV_per_atom_of_its_element": {"Ag 4d": 0.049, "Au 5d": 0.075, "Zn 3d": 0.004}}, "structure": {"cell": {"a": 3.964, "c": 4.205}, "sites": [["Ag", "2e", 0, 0.5, 0.5], ["Au", "1a", 0, 0, 0], ["Zn", "1c", 0.5, 0.5, 0]], "relaxed_in": "r²SCAN", "starting_structure": "a calculated one from the Alexandria database"}, "ground_state": {"method": "r²SCAN", "program": "our DFT code", "energy_above_hull_meV_per_atom": 33, "magnetic_order": "none"}, "notes_on_the_results": {"notes": ["Within 1.5 eV of the Fermi level the density of states, per eV and atom and averaged over about 0.1 eV, is highest (0.28) at −0.05 eV. Within 1.5 eV of the Fermi level it is lowest (0.18) at −1.30 eV.", "The rest of the states lies in shells that aren't named, such as most elements' outer s, or in no orbital, as between the atoms. At the Fermi level it is so large that the named shells are a poor description. Most metals' empty p shells aren't projected on, so their neighbours' counts and shares take in part of that weight.", "The remaining notes are on the crystal's structure and ground state.", "The crystal's relaxation began in space group Pmmm with 4 atoms in the primitive cell, and ended within 0.03 Å of the higher symmetry of space group P4/mmm.", "Another structure of this formula, one from Alexandria in space group I4/mmm, lies 22 meV per atom below the crystal."]}, "run_times": {"this_property": ["Our DFT code, r²SCAN single point with density of states (4 atoms, 9×9×9 k-mesh, 4,624-point k-mesh for the density of states): 45 s on 4 vCPUs (Intel Xeon)."]}}